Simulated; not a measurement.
{"formula": "ScSe2", "space_group": "C2/m", "property": "orbital make-up of the electronic states", "method": {"name": "r²SCAN, with Löwdin's projections of the states", "program": "our DFT code", "known_error": "In our tests on 61 crystals, our DFT code and VASP agreed within 0.05 eV on a centre and 1 point on a share nine times in ten, but another choice of orbitals often changes a share by 10 to 60% of itself, and typically moves a centre by 0.1 eV, or by 0.3 for an early metal's d and 0.7 for a metal's p."}, "notes": ["Our DFT code projects the states on free atoms' orbitals, made orthogonal by Löwdin's method, and our own script averages over energy, so counts and shares are approximate.", "A shell's centre is the mean energy of the middle 80% of its filled states, over all its element's atoms, and its marks are the means around their 10% and 90% points. Its count includes its share of the bonds, so a formally empty shell has one too.", "Energies are from the valence-band top, and states are counted down to −17 eV. A shell may have gaps between its marks, so its centre is a mean and needn't be a level. Weight in a distant band can pull a mark far out, and the centre too.", "The shares of the highest filled and the lowest empty state are means over any states that are degenerate with them. Those within 0.3 eV can differ, since a flatter band nearby can outweigh that state.", "The rest of the states lies in shells that aren't named, such as most elements' outer s, or in no orbital, as between the atoms. Most metals' empty p shells aren't projected on, so their neighbours' counts and shares take in part of that weight.", "The d shell of Sc is wide enough to take in part of the neighbours' states, so its weight in the filled states can be too high.", "These states are calculated without spin–orbit coupling, which would split Se 4p.", "The remaining notes are on the crystal's structure and ground state.", "The gap in r²SCAN is typically 20 to 30% too narrow, by our tests."], "values": {"filled_shells": {"Sc 3d": {"electrons_per_atom": 1.6, "centre_eV": null, "lower_mark_eV": null, "upper_mark_eV": -0.6}, "Se 4p": {"electrons_per_atom": 4.6, "centre_eV": -2.44, "lower_mark_eV": -4.8, "upper_mark_eV": -0.6}}, "shares_within_0.3_eV_of_the_valence_band_top_percent": {"Se 4p": 81, "Sc 3d": 16, "the rest": 3}, "shares_within_0.3_eV_of_the_conduction_band_bottom_percent": {"Sc 3d": 55, "Se 4p": 34, "the rest": 11}, "shares_of_the_highest_filled_state_percent": {"Se 4p": 80, "Sc 3d": 17, "the rest": 3}, "shares_of_the_lowest_empty_state_percent": {"Sc 3d": 54, "Se 4p": 34, "the rest": 12}}, "structure": {"cell": {"a": 9.176, "b": 4.151, "c": 7.324, "beta": 95.02}, "sites": [["Sc", "4i", 0.1823, 0, 0.2171], ["Se", "4i", 0.1299, 0, 0.8503], ["Se", "4i", 0.3815, 0, 0.548]], "relaxed_in": "r²SCAN", "starting_structure": "a calculated one from the Alexandria database"}, "ground_state": {"method": "r²SCAN", "program": "our DFT code", "energy_above_hull_meV_per_atom": 98, "magnetic_order": "none"}, "notes_on_the_results": {"notes": ["Part of Sc 3d lies far down, among the s bands, which pull its lower mark down to −8.2 eV, and can pull its centre too, which comes out at −2.15 eV, so neither is given as a value.", "The remaining notes are on the crystal's structure and ground state.", "Another structure of this formula, one from Alexandria in space group C2/m too but with its atoms arranged differently, lies 40 meV per atom below the crystal."]}, "run_times": {"this_property": ["Our DFT code, r²SCAN single point with density of states (6 atoms, 196 k-points, 1,800-point k-mesh for the density of states): 15 s on 16 vCPUs (AMD EPYC)."]}}